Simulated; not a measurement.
{"subject": "A step of wet etching: the Ge–S bond of GeH₂(OH)–SGeH₃, attacked in water by OH⁻, with 3 further water molecules", "context": "The cluster is a free molecule that stands for one site of GeS₂, with no lattice to hold it. The etchant is met in TMAH, KOH and ammonia baths. Clusters and etchants are crossed systematically, so this needn't be a workable etch, and one step's rate isn't a film's etch rate.", "cluster_smiles": "[OH][GeH2:1][S:2][GeH3]", "etchant_smiles": "[OH-:3]", "numbered_atoms": "1 is the centre, 2 leaves it, and 3 or an atom like it attacks. Protons on N, O, S and halogens are free to move, so the names are of the starting forms.", "total_charge": -1, "method": {"search": "A learned potential (OrbMol-v2), with a correction for the solvent that we fitted to DFT, searched at random for the complexes, intermediates and saddles, with protons passing directly or by way of the other molecules. It kept only paths on which the named etchant breaks the named bond, though a water may bind the centre too, and which leave the cluster's other bonds whole. So an attack by another of the molecules, on another bond or on a capping group may be faster. Most of that search ran on a quicker network that we taught to copy the potential, which then refined the lowest. All structures are closed shells, so no path by way of radicals, or of the solid's own electrons and holes, was searched.", "structures_and_vibrations": "B3LYP-D4 in PySCF, in a C-PCM continuum of water with SMD's radii (but at least 2 Å for metals), then converged the lowest candidates, followed each saddle downhill to both its ends by relaxations in short steps, and gave the vibrations, by differences of its forces. Its basis is def2-SVP on H to F, and def2-TZVP on heavier atoms without the main groups' f functions, with diffuse functions on N, chalcogens and halogens. Every structure, vibration and energy here is from DFT or beyond. ", "energies": "Final energies are single points by PySCF, in the def2-TZVPD basis with density fitting, in SMD's continuum of water at 25 °C, with SMD18's radii for Br and I and at least 2 Å for each metal. Elements past Kr have def2's scalar-relativistic core potentials, and there is no other relativity, no spin–orbit coupling and no counterpoise correction. The second continuum is C-PCM, with 1.2 times the van der Waals radii (1.32 Å for H, and at least 2.4 Å for metals) and no surface tensions. The values in a vacuum are on the same structures. There most ions with two or more negative charges don't bind their last electrons, which only the basis holds in. CCSD(T) is a composite estimate of its basis limit in a vacuum, with ωB97M-V's solvation energy added: Hartree–Fock in quadruple zeta, MP2's correlation extrapolated from triple and quadruple zeta (both by PySCF), and Psi4's DLPNO-CCSD(T) less its local MP2 in triple zeta, with its normal cut-offs, but for a tight one on pairs and looser ones on triples. The bases are jun-cc-pV(n+d)Z for H, B to F and Al to Cl, cc-pwCVnZ for the d block, and aug-cc-pwCVnZ less its highest diffuse shell for the heavier p block, with core potentials from Cu on. The d block's outer cores and the heavier p block's d shells are correlated, and other cores are frozen. On 14 small reactions of ours, the local approximation was 0.014 eV (0.6% of their mean size) from canonical CCSD(T) on average, and at most 0.04 eV (3%), and bound every complex a little too weakly.", "charges_and_bond_orders": "Charges, Wiberg's bond orders (both in intrinsic atomic orbitals) and frontier levels are ωB97M-V's in SMD. Atoms are numbered by their lines in that point's own structure, and angles are in degrees.", "free_energies": "A free energy adds to each method's energy the zero-point and thermal terms of a rigid rotor and harmonic oscillator, with Grimme's free-rotor entropy for soft modes, at 1 mol/L. Each state is the lowest arrangement that was found for it, with no symmetry number or entropy of conformers, so values are for one bond. Changes of conformer and of hydrogen bonds, the moves of protons away from an intermediate's centre or within the reactants' and products' complexes, and a metal's uptake of water are all taken to be fast.", "barriers_and_rates": "The barrier is the largest rise in free energy along the path, from the separate reactants, their complex, or any intermediate that is reached before that rise's top. B3LYP-D4, with estimated thermal terms, judges which minima off the path are so reached. But where such a minimum seemed deep enough to raise the barrier, and its way in lay within about 30 kJ/mol of that top, ωB97M-V at 25 °C settles it for all methods. Every method's barrier is along the path that is lowest by ωB97M-V, which needn't be its own lowest. Rates are Eyring's, with no tunnelling or recrossing. The continuum is that of pure water at 25 °C at every temperature, which is a rough stand-in for a hot or concentrated bath, and its own entropy is counted in the energy. Bringing molecules together costs a gas's entropy here, so a barrier from the separate reactants probably grows too fast with temperature, by roughly 15 kJ/mol in 100 K, and these rates give no reliable activation energy."}, "known_errors": "These calculations missed their check against measurements, in every method. On 31 measured rates of molecules in water, ωB97M-V's barriers are 13 kJ/mol (17%) off on average, which is over a hundredfold in rate. It orders 49 of 53 clearly different pairs of molecules' rates rightly, but its differences are about as far off as the measured ones are large. Against 19 etch rates of Si, Ge and their compounds, each taken as one site's barrier, it's 27 kJ/mol (30%) off, and orders only 16 of 21 clear pairs rightly, so it doesn't predict selectivities. Its 22 activation energies are 30 kJ/mol (51%) too low on average. No molecule tested an oxidation, fluoride's attack on Si, or any bond of Si or Ge but Si–O, and nothing tested HfO₂, ZrO₂, a low-k film or any III–V compound but AlN. Water's own path also runs in such a bath, so a barrier above water's doesn't mean that this etchant slows the step. In our own tests, three new searches in place of the one, with an earlier and less thorough way of following them up, moved 102 barriers by 4 kJ/mol (6%) on average, 13 of them by over 10, and by at most 26. Converging and vibrating the structures again in a triple-zeta basis on every atom moved 21 smaller cases' barriers by 1.2 kJ/mol (1.4%) on average, and by at most 4. The forces leave out the grid's response. Adding it, on a finer grid, moved 34 structures' free energies by 0.3 kJ/mol on average (0.4% of a typical barrier), and by at most 3.", "separate_reactants": {"about": "The zero of every level is the cluster alone at 1 mol/L, and the etchant together with its waters at 1 mol/L, each in the continuum.", "cluster": {"centre": "Ge2", "centre's_charge": 0.9, "centre's_neighbours": [{"atoms": "Ge2–S3", "group": "S(Ge), which leaves", "length_ang": 2.24, "bond_order": 0.96, "charge": -0.49, "hydrogen_bonds_accepted": 0}, {"atoms": "Ge2–O1", "group": "OH", "length_ang": 1.819, "bond_order": 0.74, "charge": -0.89, "hydrogen_bonds_accepted": 0, "angle_from_the_leaving_atom": 110}, {"atoms": "Ge2–H6", "group": "H", "length_ang": 1.531, "bond_order": 0.92, "charge": -0.09, "angle_from_the_leaving_atom": 111}, {"atoms": "Ge2–H7", "group": "H", "length_ang": 1.535, "bond_order": 0.92, "charge": -0.09, "angle_from_the_leaving_atom": 106}], "highest_filled_eV": -9.343, "lowest_empty_eV": 0.879}, "etchant_with_its_waters": {"molecules": "OH⁻ + 3 H₂O", "highest_filled_eV": -9.85}}, "mechanism": "associative: the centre takes a new group, and the bond breaks afterwards", "lowest_path_found": [{"point": "the reactants' complex", "molecules": "Ge₂H₅SO⁻ + 4 H₂O", "free_energy_at_25_C_kJ_per_mol": {"ωB97M-V": 6.5, "PBE0-D3(BJ)": 3.1, "r²SCAN-D4": -0.2, "LC-ωPBE-D3(BJ)": 8.0, "ωB97M-V in C-PCM": 0.6}, "energy_without_thermal_terms_by_ωB97M-V_kJ_per_mol": -57.9, "centre": "Ge2", "centre's_charge": 0.87, "centre's_neighbours": [{"atoms": "Ge2–S3", "group": "S(Ge), which leaves", "length_ang": 2.276, "bond_order": 0.88, "charge": -0.52, "hydrogen_bonds_accepted": 0}, {"atoms": "Ge2–O1", "group": "O", "length_ang": 1.759, "bond_order": 0.9, "charge": -0.97, "hydrogen_bonds_accepted": 3, "angle_from_the_leaving_atom": 110}, {"atoms": "Ge2–H10", "group": "H", "length_ang": 1.545, "bond_order": 0.91, "charge": -0.12, "angle_from_the_leaving_atom": 104}, {"atoms": "Ge2–H11", "group": "H", "length_ang": 1.546, "bond_order": 0.89, "charge": -0.13, "angle_from_the_leaving_atom": 107}], "imaginary_modes_counted_as_real_per_cm": ["28i"]}, {"point": "saddle 1", "what": "Between the two ends of its descents, Ge2–O5 forms and H17 moves from O5 to O6.", "unstable_mode_per_cm": "692i", "that_mode_mostly_changes": ["O6–H17", "O5–H17"], "free_energy_at_25_C_kJ_per_mol": {"ωB97M-V": 40.3, "PBE0-D3(BJ)": 40.2, "r²SCAN-D4": 31.4, "LC-ωPBE-D3(BJ)": 46.9, "ωB97M-V in C-PCM": 29.3}, "energy_without_thermal_terms_by_ωB97M-V_kJ_per_mol": -20.5, "centre": "Ge2", "centre's_charge": 0.94, "centre's_neighbours": [{"atoms": "Ge2–S3", "group": "S(Ge), which leaves", "length_ang": 2.38, "bond_order": 0.72, "charge": -0.59, "hydrogen_bonds_accepted": 0}, {"atoms": "Ge2–O1", "group": "OH", "length_ang": 1.815, "bond_order": 0.73, "charge": -0.91, "hydrogen_bonds_accepted": 0, "angle_from_the_leaving_atom": 95}, {"atoms": "Ge2–O5", "group": "OH₂", "length_ang": 2.222, "bond_order": 0.29, "charge": -0.83, "hydrogen_bonds_accepted": 0, "angle_from_the_leaving_atom": 177}, {"atoms": "Ge2–H10", "group": "H", "length_ang": 1.536, "bond_order": 0.9, "charge": -0.12, "angle_from_the_leaving_atom": 94}, {"atoms": "Ge2–H11", "group": "H", "length_ang": 1.535, "bond_order": 0.88, "charge": -0.13, "angle_from_the_leaving_atom": 97}], "other_changing_bonds": [{"atoms": "O5–H17", "length_ang": 1.174, "bond_order": 0.47}, {"atoms": "O6–H17", "length_ang": 1.253, "bond_order": 0.4}]}, {"point": "intermediate 1", "what": "an adduct", "molecules": "Ge₂H₇SO₂⁻ + 3 H₂O", "free_energy_at_25_C_kJ_per_mol": {"ωB97M-V": 10.3, "PBE0-D3(BJ)": 14.6, "r²SCAN-D4": 9.7, "LC-ωPBE-D3(BJ)": 19.9, "ωB97M-V in C-PCM": -7.0}, "energy_without_thermal_terms_by_ωB97M-V_kJ_per_mol": -55.5, "centre": "Ge2", "centre's_charge": 1.01, "centre's_neighbours": [{"atoms": "Ge2–S3", "group": "S(Ge), which leaves", "length_ang": 2.616, "bond_order": 0.48, "charge": -0.71, "hydrogen_bonds_accepted": 0}, {"atoms": "Ge2–O1", "group": "OH", "length_ang": 1.852, "bond_order": 0.65, "charge": -0.82, "hydrogen_bonds_accepted": 2, "angle_from_the_leaving_atom": 85}, {"atoms": "Ge2–O5", "group": "OH", "length_ang": 1.917, "bond_order": 0.56, "charge": -0.89, "hydrogen_bonds_accepted": 1, "angle_from_the_leaving_atom": 176}, {"atoms": "Ge2–H10", "group": "H", "length_ang": 1.536, "bond_order": 0.89, "charge": -0.12, "angle_from_the_leaving_atom": 86}, {"atoms": "Ge2–H11", "group": "H", "length_ang": 1.532, "bond_order": 0.89, "charge": -0.12, "angle_from_the_leaving_atom": 89}], "imaginary_modes_counted_as_real_per_cm": ["1i"]}, {"point": "held point 1", "what": "No lower saddle was found for this part, in which Ge2–S3 breaks. In its place this is the structure relaxed with Ge2–S3 held apart, from which DFT falls to the bonded side when it's let go.", "force_left_on_that_bond_eV_per_ang": 0.12, "free_energy_at_25_C_kJ_per_mol": {"ωB97M-V": 36.5, "PBE0-D3(BJ)": 48.6, "r²SCAN-D4": 43.6, "LC-ωPBE-D3(BJ)": 50.6, "ωB97M-V in C-PCM": 13.7}, "energy_without_thermal_terms_by_ωB97M-V_kJ_per_mol": -31.0, "centre": "Ge2", "centre's_charge": 1.17, "centre's_neighbours": [{"atoms": "Ge2–S3", "group": "S(Ge), which leaves", "length_ang": 3.846, "bond_order": 0.05, "charge": -0.95, "hydrogen_bonds_accepted": 0}, {"atoms": "Ge2–O1", "group": "OH", "length_ang": 1.805, "bond_order": 0.76, "charge": -0.85, "hydrogen_bonds_accepted": 1, "angle_from_the_leaving_atom": 81}, {"atoms": "Ge2–O5", "group": "OH", "length_ang": 1.84, "bond_order": 0.68, "charge": -0.83, "hydrogen_bonds_accepted": 2, "angle_from_the_leaving_atom": 174}, {"atoms": "Ge2–H10", "group": "H", "length_ang": 1.526, "bond_order": 0.92, "charge": -0.1, "angle_from_the_leaving_atom": 76}, {"atoms": "Ge2–H11", "group": "H", "length_ang": 1.528, "bond_order": 0.91, "charge": -0.1, "angle_from_the_leaving_atom": 68}]}, {"point": "the products' complex", "molecules": "GeH₄O₂ + GeH₃S⁻ + 3 H₂O", "free_energy_at_25_C_kJ_per_mol": {"ωB97M-V": -8.9, "PBE0-D3(BJ)": -7.9, "r²SCAN-D4": -10.5, "LC-ωPBE-D3(BJ)": -3.6, "ωB97M-V in C-PCM": -22.3}, "energy_without_thermal_terms_by_ωB97M-V_kJ_per_mol": -80.2, "centre": "Ge2", "centre's_charge": 1.17, "centre's_neighbours": [{"atoms": "Ge2–S3", "group": "S(Ge), which leaves", "length_ang": 4.112, "bond_order": 0, "charge": -0.81, "hydrogen_bonds_accepted": 3}, {"atoms": "Ge2–O1", "group": "OH", "length_ang": 1.812, "bond_order": 0.73, "charge": -0.86, "hydrogen_bonds_accepted": 1}, {"atoms": "Ge2–O8", "group": "OH", "length_ang": 1.801, "bond_order": 0.78, "charge": -0.91, "hydrogen_bonds_accepted": 0}, {"atoms": "Ge2–H10", "group": "H", "length_ang": 1.534, "bond_order": 0.89, "charge": -0.13}, {"atoms": "Ge2–H11", "group": "H", "length_ang": 1.527, "bond_order": 0.93, "charge": -0.1}]}], "barrier": {"at_25_C_kJ_per_mol": {"ωB97M-V": 40.3, "PBE0-D3(BJ)": 48.6, "r²SCAN-D4": 43.8, "LC-ωPBE-D3(BJ)": 50.6, "ωB97M-V in C-PCM": 29.3}, "range_over_the_methods_kJ_per_mol": 21.3, "that_range_as_percent_of_ωB97M-V's_barrier": 53, "by_ωB97M-V_it_runs": "from the separate reactants to saddle 1", "its_parts_by_ωB97M-V_kJ_per_mol": {"energy_in_a_vacuum": -87.1, "the_continuum": 66.6, "zero_point_energy": 4.0, "thermal_enthalpy": -2.7, "minus_T_times_entropy": 59.5}, "the_same_rise_by_the_structures'_B3LYP-D4_kJ_per_mol": 49.7}, "rates": [{"celsius": 25, "barrier_by_ωB97M-V_kJ_per_mol": 40.3, "log10_of_the_rate_per_second_with_1_mol_per_L_of_etchant": {"ωB97M-V": 5.7, "PBE0-D3(BJ)": 4.3, "r²SCAN-D4": 5.1, "LC-ωPBE-D3(BJ)": 3.9, "ωB97M-V in C-PCM": 7.7}, "log10_of_the_dilute_rate_constant_from_the_separate_reactants_by_ωB97M-V_L_per_mol_s": 5.7}, {"celsius": 80, "barrier_by_ωB97M-V_kJ_per_mol": 51.0, "log10_of_the_rate_per_second_with_1_mol_per_L_of_etchant": {"ωB97M-V": 5.3, "PBE0-D3(BJ)": 4.2, "r²SCAN-D4": 4.9, "LC-ωPBE-D3(BJ)": 3.9, "ωB97M-V in C-PCM": 6.9}}], "net_reaction": {"about": "That bond's reaction with the neutral reagent, between separate molecules in the continuum with no explicit water, each at 1 mol/L but for water, which is pure. Against eight measured equilibria, ωB97M-V's net reactions are 28 kJ/mol (109%) too favourable for the four in which HF replaces a borate's OH, and 6 (47%) off on average for the rest.", "smiles": "O + [OH][GeH2][S][GeH3] >> [OH][GeH2][OH] + [SH][GeH3]", "free_energy_at_25_C_kJ_per_mol": {"ωB97M-V": 7.0, "PBE0-D3(BJ)": 15.7, "r²SCAN-D4": 8.8, "LC-ωPBE-D3(BJ)": 9.9, "CCSD(T)": 10.9, "ωB97M-V in C-PCM": 5.1}, "energy_without_thermal_terms_by_ωB97M-V_kJ_per_mol": 27.6}, "starts_in_the_search": 10174, "series": ["GeH₂(OH) bound to a chalcogen, in which what changes is the group that leaves", "GeH₂(OH)–SGeH₃ with each etchant"], "structures_ang": {"the separate cluster": ["O 0.272 1.659 -1.453", "Ge -0.285 -0.071 -1.526", "S -1.399 -0.600 0.344", "Ge 0.287 -0.546 1.859", "H -0.475 2.279 -1.447", "H 1.030 -0.848 -1.632", "H -1.279 -0.241 -2.683", "H 1.460 -1.374 1.311", "H 0.705 0.913 2.102", "H -0.317 -1.172 3.124"], "the reactants' complex": ["O 0.790 0.880 0.096", "Ge 0.222 1.587 -1.411", "S -1.960 1.049 -1.768", "Ge -1.792 -1.198 -1.823", "O 1.643 -1.584 -0.077", "O 0.045 -2.172 2.160", "O -1.036 0.413 1.915", "O 2.263 2.364 1.697", "H 1.241 -1.952 -0.878", "H 0.216 3.131 -1.367", "H 1.031 1.035 -2.607", "H -0.466 -1.579 -2.506", "H -3.000 -1.690 -2.639", "H -1.841 -1.763 -0.394", "H 1.324 -0.621 -0.051", "H 0.638 -2.090 1.379", "H -0.421 -1.305 2.164", "H -0.358 0.628 1.194", "H -1.887 0.397 1.451", "H 1.655 2.658 2.391", "H 1.693 1.813 1.075"], "saddle 1": ["O -1.219 0.485 -1.020", "Ge -1.333 0.773 0.768", "S -3.162 -0.716 1.088", "Ge -2.162 -2.665 0.676", "O 0.297 2.252 0.474", "O 2.305 1.093 -0.226", "O 1.071 1.247 -2.547", "O 1.923 -1.515 0.215", "H -0.414 0.852 -1.445", "H -2.122 2.001 1.246", "H -0.315 0.024 1.639", "H -3.013 -3.785 1.308", "H -0.752 -2.663 1.307", "H -2.031 -2.924 -0.840", "H 0.439 2.703 1.320", "H 3.119 1.565 -0.002", "H 1.309 1.729 0.190", "H 1.671 1.183 -1.746", "H 1.264 0.456 -3.073", "H 2.097 -0.539 0.084", "H 1.028 -1.556 0.584"], "intermediate 1": ["O 0.322 1.086 -0.439", "Ge -1.019 0.041 -1.175", "S 0.681 -0.413 -3.110", "Ge 2.059 -1.810 -2.092", "O -2.156 0.402 0.326", "O -0.386 3.208 1.146", "O 1.304 -0.261 1.817", "O -1.351 -0.675 2.631", "H 1.020 1.179 -1.111", "H -1.886 0.728 -2.240", "H -1.004 -1.459 -0.862", "H 3.175 -1.069 -1.313", "H 2.744 -2.741 -3.120", "H 1.285 -2.689 -1.078", "H -2.313 1.352 0.443", "H -0.506 2.807 2.019", "H -0.122 2.454 0.566", "H 1.061 0.225 0.999", "H 0.427 -0.487 2.199", "H -1.688 -0.283 1.774", "H -1.647 -1.597 2.619"], "held point 1": ["O -0.570 0.394 -0.353", "Ge 1.121 0.468 0.275", "S 1.398 3.122 -2.495", "Ge 0.554 1.514 -3.703", "O 1.057 -0.921 1.481", "O -0.861 -2.419 0.019", "O -2.253 1.055 1.819", "O -0.686 -0.527 3.567", "H -0.821 -0.544 -0.498", "H 1.257 1.788 1.027", "H 2.165 0.089 -0.775", "H 0.875 1.647 -5.225", "H 1.066 0.096 -3.305", "H -1.001 1.418 -3.627", "H 1.930 -1.299 1.672", "H -0.450 -3.011 -0.630", "H -0.133 -2.165 0.624", "H -1.733 0.883 1.005", "H -1.785 0.520 2.497", "H -0.023 -0.730 2.863", "H -1.108 -1.377 3.763"], "the products' complex": ["O -1.145 0.512 -0.919", "Ge -1.994 0.852 0.646", "S 1.072 -1.684 -0.392", "Ge 1.997 -0.482 1.210", "O 2.287 0.381 -2.621", "O 0.384 2.414 -2.129", "O -1.304 -2.677 1.506", "O -3.027 -0.574 1.029", "H -0.449 -0.193 -0.793", "H -0.947 1.043 1.751", "H -2.945 2.013 0.361", "H 1.903 1.037 0.916", "H 1.311 -0.729 2.578", "H 3.500 -0.824 1.383", "H 1.950 -0.291 -1.986", "H -0.076 2.704 -2.931", "H 1.668 1.135 -2.508", "H -0.942 -2.657 2.406", "H -0.543 -2.408 0.927", "H -2.461 -1.352 1.258", "H -0.239 1.781 -1.691"]}, "run_times": ["search by a learned potential (OrbMol-v2) plus a model of solvation, 2 runs (11 to 21 atoms): 298 to 1,114 s each on 16 vCPUs (AMD EPYC).", "convergence of saddles, with the descents to their ends, by B3LYP-D4 in C-PCM water, in PySCF, 4 runs (21 atoms): 174 to 1,544 s each on 8 vCPUs (AMD EPYC, Intel Xeon).", "relaxation of the lowest candidates by B3LYP-D4 in C-PCM water, in PySCF, 3 runs (21 atoms): 325 to 681 s each on 8 vCPUs (AMD EPYC, Intel Xeon).", "vibrations by B3LYP-D4 in C-PCM water, in PySCF, 6 runs (21 atoms): 427 to 584 s each on 16 vCPUs (AMD EPYC, Intel Xeon).", "def2-TZVPD single points in PySCF, in four functionals in SMD water, and in ωB97M-V also in C-PCM and a vacuum, 12 runs (3 to 21 atoms): 18 to 705 s each on 4 vCPUs (AMD EPYC, Intel Xeon).", "search by a learned potential (OrbMol-v2) plus a model of solvation, 4 runs (3 to 10 atoms): 10 to 261 s each on 4 vCPUs (AMD EPYC).", "relaxation of the lowest candidates by B3LYP-D4 in C-PCM water, in PySCF, 5 runs (3 to 11 atoms): 17 to 200 s each on 4 vCPUs (AMD EPYC).", "vibrations by B3LYP-D4 in C-PCM water, in PySCF, 5 runs (3 to 11 atoms): 7 to 218 s each on 4 vCPUs (AMD EPYC)."]}